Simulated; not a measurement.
{"what": "Modifying a surface, as before an etch: OH replaced by Cl, on Si(100)-(2×1), with one OH and one H on each dimer, and every OH on the same side of the row", "coverage": "3 exchanges in the cell, which is 2.5 per nm², or 3/8 for each (1×1) cell of the unreconstructed face", "series": "The coverage changes, through 1, 2, 3 and 4 in the cell.", "method": "Plane-wave PAW DFT in our DFT code, with a smooth cutoff centred on 570 eV, a Γ-centred 3×3 mesh, a dipole correction, and Gaussian smearing of 0.02 eV, extrapolated to zero. Slabs and gases were relaxed in r²SCAN+rVV10. RPBE, rev-vdW-DF2 and HSE06 are single points on the r²SCAN+rVV10 structures and lattice, and of those only rev-vdW-DF2 has dispersion. The cell keeps the untreated lattice, so a modified layer can be strained. Energies have no zero-point, thermal or spin–orbit terms, and none is a barrier. Each slab's energy had a search for lower electronic states, spin-polarised ones included (a lighter one in HSE06). Each gas is the lowest of a few shapes, in each functional's own lowest spin, which needn't be the measured ground state.", "starting_surface": "H₂₄O₄Si₅₆, over 118.2 Å². The slab was cut from the bulk crystal, with 7 atomic layers and an H-capped back. The lowest 2 layers and their H are held. The best arrangements from annealing with the learned potential PET-MAD-S were at most 0.01 eV lower in DFT.", "search": "Basin hopping with short anneals, on the learned potentials PET-MAD-XS and PET-MAD-S (1.6), which have no spin, tried 4,009 structures, with the added atoms on the surface, in its bonds and beneath it. The lowest structures on like materials and with other added elements were also tried here, first on a learned potential. The surface's own atoms could move, but none was added or lost beyond the exchange, which fixes only the net composition. A structure didn't count if a molecule had come off (but for a hydride that hydrogen bonds hold), if two like added atoms had bonded, if one lay among the held atoms, or if it stood over 6 Å above the starting top. Nor did one in which another OH had come apart, though that can be downhill by itself. DFT calculated 9 of them and relaxed 6, with PET-MAD-S choosing the optimiser's steps. The lowest in this cell needn't be the real surface's form, nor one that it can reach.", "known_errors": "This kind's check against measurements passed for structures, and missed for energies and levels. In r²SCAN+rVV10, 25 bond lengths of adatoms on metals, Si and Ge were off by a mean 1.3% (0.03 Å), and the commonest site was right in all 30 layers, though for I on Ni(100) the lowest structure was a rebuilt one, and not the measured overlayer. It overbound H, O, Cl and I on metals by a mean 12% of the bond to the free atom (0.41 eV in 14 cases, against a mark of 8%), and by 28% in the four with a halogen. On those 14, rev-vdW-DF2 erred by 12% and RPBE by 5%. They take the lowest calculated coverage, which can be below the measured one. In r²SCAN+rVV10, eight changes of a work function, ionisation energy or electron affinity were off by a mean 38% (0.51 eV, against a mark of 25%), and 11 of 12 measured signs were right. The largest error was 87% (2.6 eV), for O on diamond, where the search found a rebuilt layer that the real surface needn't have. No binding energy was checked on a semiconductor. Against nine measured enthalpies of reactions among main-group gases, the bare electronic energies were off by a mean 2% (0.16 eV) in r²SCAN+rVV10, 8% in RPBE, 5% in rev-vdW-DF2 and 2% in HSE06. Against four of tungsten's fluorides, which also lack spin–orbit coupling, r²SCAN+rVV10 overbound by a mean 7% (0.9 eV). Removal energies haven't been checked against measurements, and aren't etch rates. They can jump by several eV between coverages, with how well the hole heals. Of about 1,600 whose remaining atoms another calculation also reached, a fifth were over 10% lower with the rest in its lowest known form. RPBE's removal energies can be far below the others'. In one test each on Si, TiN and HfO₂, relaxing the slabs in RPBE at its own volume raised them by 1, 5 and 19% (up to 0.65 eV), which closed under a fifth of that difference. A second search, twice as hard and from another seed, ended over 0.05 eV a cell above or below the first in 3 of 78 plain overlayers, and in 33 of 76 rebuilt layers. Those 33 differed by a median 3% of the mean reaction energy (0.04 eV), and four by over 10%. On the same structures and one k-point, VASP differed from our DFT code by a mean 0.7% in both 173 reaction energies (0.01 eV) and 100 removal energies (0.03 eV).", "lowest_structure_in_r²SCAN+rVV10": "The added atoms lie on the surface, and break none of its back bonds.", "reaction_energies_eV (negative is downhill)": [{"reaction": "OH(surface) + HCl(g) → Cl(surface) + H₂O(g)", "mean_from_the_starting_surface": {"r²SCAN+rVV10": -0.19, "RPBE": -0.19, "rev-vdW-DF2": -0.21, "HSE06": -0.19}, "methods_on_its_sign": "they agree", "mean_from_2_to_3_in_the_cell": {"r²SCAN+rVV10": -0.16, "RPBE": -0.17, "rev-vdW-DF2": -0.18, "HSE06": -0.16}}, {"reaction": "OH(surface) + 1/2 Cl₂(g) → Cl(surface) + 1/2 O₂(g) + 1/2 H₂(g)", "mean_from_the_starting_surface": {"r²SCAN+rVV10": 1.33, "RPBE": 1.27, "rev-vdW-DF2": 1.35, "HSE06": 1.45}, "methods_on_its_sign": "they agree"}], "taking_off_an_atom": {"about": "The energy to take one atom of the surface into the gas, alone or with ligands from within 5 Å. PET-MAD-S ranked up to 12 unlike atoms that have enough within that reach, mostly with only their own and the nearest others, and DFT relaxed what the easiest of those left behind. That had no further search, so each value is an upper bound on its reaction's energy in this cell. A lone atom was taken from a modified site. Bonds and moves are net changes, since a like atom can drop into the hole. Only these products were tried.", "from_this_surface": [{"leaves_as": "SiCl(g)", "its_unpaired_electrons_in_r²SCAN+rVV10": 1, "energy_eV": {"r²SCAN+rVV10": 6.23, "RPBE": 5.15, "rev-vdW-DF2": 5.74, "HSE06": 6.06}, "methods_on_the_sign": "they agree", "bonds_cut": {"Si–Si": 3}, "its_ligands": "It had 1 of its 1 ligand already. For this product no atom was tried with its neighbours' ligands, which could cost less.", "atoms_tried": 3, "largest_move_of_the_rest_Å": 1.1}, {"leaves_as": "SiCl₂(g)", "its_unpaired_electrons_in_r²SCAN+rVV10": 0, "energy_eV": {"r²SCAN+rVV10": 5.69, "RPBE": 4.34, "rev-vdW-DF2": 5.04, "HSE06": 5.35}, "methods_on_the_sign": "they agree", "bonds_cut": {"Si–Si": 3, "Si–Cl": 1}, "its_ligands": "It had 1 of its 2 ligands, and took 1 from other atoms.", "atoms_tried": 7, "largest_move_of_the_rest_Å": 1.12}], "from_the_starting_surface": [{"leaves_as": "SiH(g)", "its_unpaired_electrons_in_r²SCAN+rVV10": 1, "energy_eV": {"r²SCAN+rVV10": 6.89, "RPBE": 5.98, "rev-vdW-DF2": 6.42, "HSE06": 6.82}, "methods_on_the_sign": "they agree", "bonds_cut": {"Si–Si": 3}, "its_ligands": "It had 1 of its 1 ligand already. For this product no atom was tried with its neighbours' ligands, which could cost less.", "atoms_tried": 1, "largest_move_of_the_rest_Å": 0.81}]}, "the_modified_layer": {"about": "All in r²SCAN+rVV10, as means over each group. For the surface's own atoms, two numbers are the values before and after the modification. Bonds are judged by distance. A back bond joins two of the starting surface's atoms, other than H and terminal groups, and counts as broken once it's 25% longer or another atom has gone into it. ICOHP (more negative for a stronger covalent bond, and not a bond energy) and the bond order ICOBI come from our DFT code's own, still provisional projection, and compare only between bonds of the same elements. Bader's charges are left out where their basins are in doubt. Löwdin's depend on the projection, and show only trends.", "added_atoms": [{"atoms": "3 Cl, bonded to 1 Si", "height_over_those_Å": 1.95, "Bader_charge_e": -0.78, "Löwdin_charge_e": -0.23, "Cl–Si": {"length_Å": 2.08, "ICOHP_eV": -6.94, "ICOBI": 0.87}}], "lowest_and_highest_added_atom_over_the_starting_top_Å": [-0.12, -0.11], "mean_distance_to_the_nearest_like_added_atom_Å": {"Cl": 3.86}, "the_surface's_atoms": [{"atoms": "3 Si, bonded to 1 Cl of the added atoms", "rise_Å": -0.04, "Bader_charge_e": [0.81, 0.64], "change_of_Löwdin_charge_e": -0.1, "back_bonds_an_atom": {"before": 3.0, "kept": 3.0}, "kept_back_bonds": {"to": "Si", "length_Å": [2.379, 2.375], "ICOHP_eV": [-5.39, -5.33], "ICOBI": [0.895, 0.881]}}], "broken_back_bonds_in_the_cell": 0}, "levels_eV": {"about": "The edges are the highest filled and lowest empty levels on the mesh, from the vacuum over the top face. The whole slab's are often states of its untreated back, so the upper half's take only levels with a third or more of their weight above about the starting slab's middle, and can jump by 1 eV or more as a level crosses that share. They are a thin slab's, which may be surface states, and aren't the bulk's ionisation energy or electron affinity.", "edges": {"r²SCAN+rVV10": {"before": {"whole_slab": [-4.9, -3.56], "upper_half": [-4.9, -3.56]}, "after": {"whole_slab": [-5.67, -4.3], "upper_half": [-5.67, -4.3]}}, "HSE06": {"before": {"whole_slab": [-5.19, -3.41], "upper_half": [-5.19, -3.41]}, "after": {"whole_slab": [-5.96, -4.16], "upper_half": [-5.96, -4.16]}}}, "rise_of_the_vacuum_level_over_the_held_atoms'_potential": {"r²SCAN+rVV10": 0.76, "RPBE": 0.74, "rev-vdW-DF2": 0.73, "HSE06": 0.76}}, "other_structures": {"others_that_r²SCAN+rVV10_relaxed_to_within_0.01_to_0.2_eV_a_cell": 2, "some_with_other_sites_or_bonds (which needn't be the next lowest)": [{"r²SCAN+rVV10_energy_above_this_one_eV_a_cell": 0.54, "added_atoms": "3 Cl bonded to 1 Si. Broken bonds of the surface's own: 2. New ones: 2."}]}, "structure": {"about": "Relaxed in r²SCAN+rVV10, in Cartesian Å, and without its 56 deepest atoms.", "cell": [[10.872, 0.0, 0.0], [0.0, 10.872, 0.0], [0.0, 0.0, 30.0]], "added": ["Cl 2.74 5.45 12.86", "Cl 10.85 2.68 12.86", "Cl 2.79 0.08 12.85"], "others": ["H 4.79 2.29 13.02", "O 5.42 2.79 12.48", "H 8.03 5.57 12.35", "H 10.75 8.28 12.35", "H 5.55 8.03 12.34", "H 8.28 10.76 12.34", "Si 7.64 5.94 10.96", "Si 10.36 8.66 10.96", "Si 5.94 7.65 10.96", "Si 4.94 3.20 10.96", "Si 8.66 10.37 10.96", "Si 3.23 4.92 10.92", "Si 0.50 2.22 10.91", "Si 2.22 0.52 10.89", "Si 6.72 4.15 9.74", "Si 9.43 6.88 9.74", "Si 6.87 9.43 9.73", "Si 1.28 9.57 9.73", "Si 4.15 6.73 9.72", "Si 1.42 4.02 9.72", "Si 9.58 1.28 9.71", "Si 4.02 1.44 9.69"]}, "run_times": ["r²SCAN+rVV10 relaxation of the starting surface in our DFT code, with other functionals' single points (84 atoms): 298 s on 16 vCPUs (AMD EPYC).", "r²SCAN+rVV10 relaxations of a gas in our DFT code, with other functionals' single points, 8 runs (2 to 3 atoms): 29 to 800 s each on 8 vCPUs (AMD EPYC).", "r²SCAN+rVV10 relaxations with the treatment undone, in our DFT code (84 atoms): 620 s on 16 vCPUs (AMD EPYC).", "r²SCAN+rVV10 relaxations of the surfaces that products leave behind, in our DFT code, with other functionals' single points, 2 runs (79 to 82 atoms): 1,045 to 5,720 s each on 16 vCPUs (AMD EPYC).", "HSE06 single points in our DFT code, from r²SCAN+rVV10's states (84 atoms): 50 s on one H100.", "basin hopping on the learned potentials PET-MAD-XS and PET-MAD-S (1.6), 2 runs (81 atoms): 740 to 1,007 s each on 16 vCPUs (AMD EPYC).", "r²SCAN+rVV10 relaxations of a coverage's candidates in our DFT code, with other functionals' single points, 3 runs (81 atoms): 738 to 922 s each on 16 vCPUs (AMD EPYC, AMD EPYC 9755, Intel Xeon).", "relaxations with a learned potential, and not DFT, 2 runs (81 atoms): 1 s each on one shared H100.", "HSE06 single points in our DFT code, from r²SCAN+rVV10's states (81 atoms): 57 s on one H200."]}